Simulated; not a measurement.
{"material": "HfBe2", "space_group": "P6/mmm (191)", "method": "Plane-wave PAW DFT in our DFT code, on a perfect, fully ordered crystal, which may really be disordered, or stable only at another pressure or temperature. The main method, r²SCAN, relaxed it at 0 K within its space group, and searched its primitive cell for a lower electronic or magnetic state. Its Fermi surface is in r²SCAN, PBEsol, LAK (the meta-GGA of Lebeda, Aschebrock and Kümmel), HSE06 and r²SCAN with spin–orbit coupling, all from that structure and any moments, with no further search. Spin–orbit coupling is left out unless it's named. The interpolated bands were cut into sheets at a row of energies, for a thermal mean at 295 K, and Chambers's formula was summed over the electrons' semiclassical orbits on them, without magnetic breakdown. Except in any section on phonons, the scattering isn't calculated. Every state is assumed to have either the same mean free path λ or the same relaxation time, whose size then cancels from the weak-field Hall coefficient.", "definitions": "The Hall tensor R is that of E = (R B) × J, and is negative for electrons. Its mean is a third of its trace. The Hall density is 1/|eR|, from that mean, and counts the carriers only for a single round pocket. ρλ is the resistivity times an equal path, and its mean is that of the mean conductivity. The Hall mobility is the size of the mean R over the mean resistivity, so in an anisotropic metal it mixes directions. It's left out where the anisotropy is extreme, or puts it above the mobility for every choice of axes. The ballistic conductance is per area of the named plane. x lies along a, y in the plane of a and b, and z at right angles to both.", "tests": "Our tests, as shares of a Hall tensor's largest component (or of 0.5e-10 m³/C, if that is more), for assumed scattering: in the main method, finer meshes and sheets moved about 4,000 metals' tensors at 0 K by a median 0.3%, about one in 100 by over 10%, and the worst by 56%. Our own sum over the triangles stands in for the orbits where the usual sheets failed, where ρλ differs over tenfold between directions, or where the tensors at 0 and 295 K lie very far apart. In PBEsol, VASP with BoltzTraP2 repeated 131 cells of up to 8 atoms within a median 2.5% for equal paths and 5% for equal times, though a tenth were over about 20% off, and the worst 73%. The finer settings moved the mean transverse magnetoresistance at 100 T nm by a median 0.3% of itself and up to 20%, where it's over 0.001%. HSE06's k-mesh is twice as coarse as the others', and neither it nor the phonons' meshes were tested.", "lab_check": "Our Hall coefficients missed their lab check, which was fixed beforehand for equal paths. In 15 nonmagnetic compounds at room temperature, two of them silicides and none an aluminide, the main method's differed from the measured ones by a median 59%, with one sign wrong, and 5 of 14 elements' signs were wrong too. For equal times the compounds' differed by 57%, with no sign wrong. With the phonons' own scattering they differed by 39%, with no sign wrong, in the 14 that gave a value. Most of the measurements are of films or were read off figures, and three doubtful ones were left out. Other studies of three of our worst misses, which we looked for only afterwards, differ from those used by up to tenfold and lie nearer to ours, so these figures may overstate our errors up to twofold.", "series": ["The Be–Hf system: Hall coefficients"], "doubts": ["Some of these results are doubtful; see the notes after them."], "with_the_phonons'_scattering": {"method": "The linearised Boltzmann equation was solved at 295 K, at each functional's own 0 K lattice and without spin–orbit coupling, with harmonic phonons and their couplings from density-functional perturbation theory. It leaves out thermal expansion, anharmonicity, defects and all other scattering. The mean free path is ρλ over the resistivity, averaged over three axes.", "no_result": {"r²SCAN": "Its harmonic phonons have imaginary modes, of up to 37i meV, beside which the scattering has no converged value.", "PBEsol": "Its harmonic phonons have imaginary modes, of up to 40i meV, beside which the scattering has no converged value.", "RPBE": "Its harmonic phonons have imaginary modes, of up to 38i meV, beside which the scattering has no converged value."}}, "Hall_coefficient_at_295_K_for_assumed_scattering_1e-10_m3_C": {"r²SCAN": {"equal_mean_free_paths": {"field along a": 0.615, "field along c": 3.04, "mean": 1.43}, "equal_relaxation_times": {"field along a": 0.732, "field along c": 3.48, "mean": 1.65}}, "PBEsol": {"equal_mean_free_paths": {"field along a": 0.548, "field along c": 3.07, "mean": 1.39}, "equal_relaxation_times": {"field along a": 0.687, "field along c": 3.59, "mean": 1.66}}, "LAK": {"equal_mean_free_paths": {"field along a": 0.841, "field along c": 3.26, "mean": 1.65}, "equal_relaxation_times": {"field along a": 0.831, "field along c": 3.22, "mean": 1.63}}, "HSE06": {"equal_mean_free_paths": {"field along a": 0.814, "field along c": 3.39, "mean": 1.67}, "equal_relaxation_times": {"field along a": 0.876, "field along c": 3.43, "mean": 1.73}}, "r²SCAN with spin–orbit coupling": {"equal_mean_free_paths": {"field along a": 0.638, "field along c": 3.14, "mean": 1.47}, "equal_relaxation_times": {"field along a": 0.849, "field along c": 3.53, "mean": 1.74}}}, "its_mean_for_equal_paths": {"sign": "All 5 methods with a value have it positive, though they share that assumption.", "range_across_methods_1e-10_m3_C": 0.28, "as_percent_of_their_mean_size": 18.0}, "from_that_mean": {"r²SCAN": {"sign": "as of holes", "Hall_density_1e22_per_cm3": 4.38, "Hall_density_per_atom": 0.572, "Hall_mobility_for_each_nm_of_path_cm2_V_s": 1.58}, "PBEsol": {"sign": "as of holes", "Hall_density_1e22_per_cm3": 4.5, "Hall_density_per_atom": 0.587, "Hall_mobility_for_each_nm_of_path_cm2_V_s": 1.51}, "LAK": {"sign": "as of holes", "Hall_density_1e22_per_cm3": 3.79, "Hall_density_per_atom": 0.495, "Hall_mobility_for_each_nm_of_path_cm2_V_s": 1.85}, "HSE06": {"sign": "as of holes", "Hall_density_1e22_per_cm3": 3.73, "Hall_density_per_atom": 0.487, "Hall_mobility_for_each_nm_of_path_cm2_V_s": 1.84}, "r²SCAN with spin–orbit coupling": {"sign": "as of holes", "Hall_density_1e22_per_cm3": 4.24, "Hall_density_per_atom": 0.553, "Hall_mobility_for_each_nm_of_path_cm2_V_s": 1.62}}, "by_band_in_r²SCAN_for_equal_paths": {"about": "The bands near the Fermi level, upwards in energy, but for those with next to no part. Two that a screw axis sticks together on a face of the zone count as one.", "bands": [{"percent_of_the_conductivity": 6.3, "part_of_the_mean_Hall_coefficient_1e-10_m3_C": 0.376}, {"percent_of_the_conductivity": 54.8, "part_of_the_mean_Hall_coefficient_1e-10_m3_C": 1.29}, {"percent_of_the_conductivity": 38.9, "part_of_the_mean_Hall_coefficient_1e-10_m3_C": -0.242}]}, "magnetoresistance": {"about": "The rise of the resistivity in a field, in % and to no finer than 0.001, for equal paths. It depends only on the field times the path. A mean is over fields and currents along x, y and z. These values have no lab check.", "transverse_mean": {"r²SCAN": {"100 T nm": 0.26, "1000 T nm": 11.0}, "PBEsol": {"100 T nm": 0.27, "1000 T nm": 12.0}, "LAK": {"100 T nm": 0.15, "1000 T nm": 8.0}, "HSE06": {"100 T nm": 0.15, "1000 T nm": 7.8}, "r²SCAN with spin–orbit coupling": {"100 T nm": 0.23, "1000 T nm": 10.0}}, "longitudinal_mean": {"r²SCAN": {"100 T nm": 0.11, "1000 T nm": 3.8}, "PBEsol": {"100 T nm": 0.11, "1000 T nm": 4.1}, "LAK": {"100 T nm": 0.06, "1000 T nm": 2.4}, "HSE06": {"100 T nm": 0.055, "1000 T nm": 2.2}, "r²SCAN with spin–orbit coupling": {"100 T nm": 0.095, "1000 T nm": 3.5}}, "in_r²SCAN_at_100_T_nm": {"field along x": {"current along x": 0.15, "current along y": 0.38, "current along z": 0.12}, "field along y": {"current along x": 0.37, "current along y": 0.15, "current along z": 0.12}, "field along z": {"current along x": 0.29, "current along y": 0.29, "current along z": 0.037}}}, "Fermi_surface": {"r²SCAN": {"rho_lambda_1e-16_ohm_m2": {"along a": 10.5, "along c": 7.02, "mean": 9.02}, "mean_speed_1e5_m_s": 5.68, "ballistic_conductance_1e15_S_m2": {"(0001)": 0.937, "(10-10)": 0.736, "(11-20)": 0.746, "(10-11)": 0.888}}, "PBEsol": {"rho_lambda_1e-16_ohm_m2": {"along a": 11.0, "along c": 6.93, "mean": 9.22}, "mean_speed_1e5_m_s": 5.08, "ballistic_conductance_1e15_S_m2": {"(0001)": 0.939, "(10-10)": 0.705, "(11-20)": 0.718, "(10-11)": 0.875}}, "LAK": {"rho_lambda_1e-16_ohm_m2": {"along a": 10.0, "along c": 7.25, "mean": 8.89}, "mean_speed_1e5_m_s": 6.19, "ballistic_conductance_1e15_S_m2": {"(0001)": 0.909, "(10-10)": 0.76, "(11-20)": 0.776, "(10-11)": 0.894}}, "HSE06": {"rho_lambda_1e-16_ohm_m2": {"along a": 10.3, "along c": 7.4, "mean": 9.09}, "mean_speed_1e5_m_s": 6.71, "ballistic_conductance_1e15_S_m2": {"(0001)": 0.894, "(10-10)": 0.743, "(11-20)": 0.757, "(10-11)": 0.875}}, "r²SCAN with spin–orbit coupling": {"rho_lambda_1e-16_ohm_m2": {"along a": 10.7, "along c": 7.0, "mean": 9.1}, "mean_speed_1e5_m_s": 5.6, "ballistic_conductance_1e15_S_m2": {"(0001)": 0.933, "(10-10)": 0.723, "(11-20)": 0.734, "(10-11)": 0.884}}}, "at_0_K": {"Hall_coefficient_1e-10_m3_C": {"r²SCAN": {"equal_mean_free_paths": {"field along a": 0.606, "field along c": 3.03, "mean": 1.41}, "equal_relaxation_times": {"field along a": 0.733, "field along c": 3.48, "mean": 1.65}}}, "largest_change_of_a_component_with_finer_meshes_and_sheets_in_r²SCAN": {"equal_mean_free_paths": {"1e-10_m3_C": 0.001, "percent_of_the_largest_component": 0.0}, "equal_relaxation_times": {"1e-10_m3_C": 0.004, "percent_of_the_largest_component": 0.1}}}, "copper_calculated_likewise": {"Hall_coefficient_at_295_K_1e-10_m3_C": {"with_the_phonons'_scattering": {"r²SCAN": -0.399, "PBEsol": -0.389, "RPBE": -0.477}, "equal_mean_free_paths": {"r²SCAN": -0.357, "PBEsol": -0.358, "LAK": -0.35, "HSE06": -0.375}, "equal_relaxation_times": {"r²SCAN": -0.452, "PBEsol": -0.453, "LAK": -0.444, "HSE06": -0.472}}, "transverse_magnetoresistance_at_100_T_nm_percent": {"r²SCAN": 0.027, "PBEsol": 0.027, "LAK": 0.027, "HSE06": 0.028}}, "structure_in_r²SCAN": {"conventional_cell": {"lengths_A": [3.7779, 3.7779, 3.1696], "angles_deg": [90.0, 90.0, 120.0]}, "primitive_vectors_A": [[3.7779, 0.0, 0.0], [-1.8889, 3.2717, 0.0], [0.0, 0.0, 3.1696]], "fractional_sites": [["Hf", 0.0, 0.0, 0.0], ["Be", 0.3333, 0.6667, 0.5], ["Be", 0.6667, 0.3333, 0.5]]}, "notes_on_the_results": {"doubts": ["In HSE06 the program warned of a possible lower state, with a gap or unpaired spins, though true metals can get that warning too. None was searched for.", "Its lattice has imaginary harmonic phonons at 295 K in r²SCAN, PBEsol and RPBE, of up to 40i meV. Whether the real crystal keeps this structure wasn't calculated."]}, "run_times": ["r²SCAN relaxation of the crystal, with a search for lower electronic states, in our DFT code (3 atoms): 43 s on 32 vCPUs (Intel Xeon).", "r²SCAN Fermi sheets at 295 K, with their orbits in a magnetic field, in our DFT code (3 atoms): 38 s on 16 vCPUs (AMD EPYC).", "r²SCAN Fermi sheets at 0 K, with their orbits in a magnetic field, in our DFT code, 2 runs (3 atoms): 11 to 14 s each on 16 vCPUs (Intel Xeon).", "PBEsol Fermi sheets at 295 K, with their orbits in a magnetic field, in our DFT code (3 atoms): 34 s on 16 vCPUs (Intel Xeon).", "LAK Fermi sheets at 295 K, with their orbits in a magnetic field, in our DFT code (3 atoms): 37 s on 16 vCPUs (Intel Xeon).", "HSE06 Fermi sheets at 295 K, with their orbits in a magnetic field, in our DFT code (3 atoms): 31 s on 16 vCPUs (AMD EPYC).", "r²SCAN with spin–orbit coupling Fermi sheets at 295 K, with their orbits in a magnetic field, in our DFT code (3 atoms): 66 s on 16 vCPUs (Intel Xeon).", "r²SCAN phonons and their Hall coefficient, in our DFT code (3 atoms): 347 s on 32 vCPUs (Intel Xeon).", "PBEsol relaxation of the crystal, with a search for lower electronic states, in our DFT code (3 atoms): 37 s on 32 vCPUs (Intel Xeon).", "PBEsol phonons and their Hall coefficient, in our DFT code (3 atoms): 367 s on 32 vCPUs (Intel Xeon).", "RPBE relaxation of the crystal, with a search for lower electronic states, in our DFT code (3 atoms): 24 s on 32 vCPUs (Intel Xeon).", "RPBE phonons and their Hall coefficient, in our DFT code (3 atoms): 171 s on 32 vCPUs (Intel Xeon)."]}